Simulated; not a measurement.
{"formula": "Sr4V2O4(Se2O5)(SeO3)4", "space_group": "Fdd2", "property": "relaxed structure and ground state", "method": {"name": "r²SCAN", "program": "VASP 6.6.1", "in_general": "The crystal is relaxed with density functional theory in VASP, a plane-wave PAW code, using r²SCAN, a meta-GGA functional, with spin. DFT starts from a learned potential's guess (PET-MAD or PET-OMat) where that lies near the starting structure, and from the starting structure too where the guess goes far. A few collinear magnetic orders are tried wherever a moment survives, and the relaxation keeps the starting symmetry unless such an order lowers it. All this is at 0 K, for perfectly ordered crystals, without zero-point energy, spin–orbit coupling, a Hubbard U or long-range dispersion forces. VASP gives the energies, forces and stresses, and our own optimiser moves the atoms and the cell, with the stress corrected for the finite cutoff."}, "structure": {"cell": {"a": 12.154, "b": 25.342, "c": 12.891}, "sites": [["Sr", "16b", 0.1076, 0.2142, 0], ["Sr", "16b", 0.121, 0.3775, 0.977], ["V", "16b", 0.1073, 0.1304, 0.2555], ["Se", "16b", 0.0993, 0.0617, 0.9582], ["Se", "16b", 0.1078, 0.4498, 0.7236], ["Se", "16b", 0.1232, 0.0237, 0.5069], ["O", "8a", 0, 0, 0.44], ["O", "16b", 0.0156, 0.4237, 0.5315], ["O", "16b", 0.0337, 0.4055, 0.7978], ["O", "16b", 0.0392, 0.2132, 0.5556], ["O", "16b", 0.0475, 0.0525, 0.8367], ["O", "16b", 0.0585, 0.1651, 0.1596], ["O", "16b", 0.0693, 0.0504, 0.6147], ["O", "16b", 0.0701, 0.1548, 0.3979], ["O", "16b", 0.0765, 0.2167, 0.8019], ["O", "16b", 0.0807, 0.328, 0.46], ["O", "16b", 0.0871, 0.3707, 0.1893]], "relaxed_in": "r²SCAN", "starting_structure": "a measured one from the Crystallography Open Database", "before_relaxation": {"space_group": "Fdd2", "cell": {"a": 12.158, "b": 25.161, "c": 12.859}, "sites": [["Sr", "16b", 0.1094, 0.2143, 0], ["Sr", "16b", 0.1212, 0.3794, 0.9769], ["V", "16b", 0.1055, 0.1305, 0.2555], ["Se", "16b", 0.098, 0.061, 0.9578], ["Se", "16b", 0.1099, 0.4502, 0.7235], ["Se", "16b", 0.1206, 0.0255, 0.5062], ["O", "8a", 0, 0, 0.4412], ["O", "16b", 0.0166, 0.4251, 0.53], ["O", "16b", 0.0352, 0.4066, 0.7971], ["O", "16b", 0.0388, 0.2139, 0.5562], ["O", "16b", 0.0476, 0.0522, 0.8357], ["O", "16b", 0.0553, 0.1654, 0.1604], ["O", "16b", 0.0653, 0.0527, 0.6126], ["O", "16b", 0.0691, 0.1548, 0.3994], ["O", "16b", 0.0763, 0.2198, 0.8026], ["O", "16b", 0.0809, 0.3288, 0.4579], ["O", "16b", 0.0894, 0.3703, 0.1901]]}}, "values": {"volume_Å3_per_atom": 15.04, "density_g_per_cm3": 4.22, "formation_energy_eV_per_atom": -1.93, "cohesive_energy_eV_per_atom": 4.67, "band_gap_eV": 3.0, "least_direct_gap_eV": 3.0, "magnetic_order": "none"}, "measured": ["Measured at an unlisted temperature: a = 12.158 Å, b = 25.161 Å and c = 12.859 Å (Yeon et al., Inorganic Chemistry, 2011; COD 4327890). The relaxed volume is 0.9% larger. In the measured cell, the relaxed fractional coordinates put every atom within 0.08 Å of its measured place."], "notes_on_the_results": {"notes": ["Relaxed Sr₄V₂O₄(Se₂O₅)(SeO₃)₄: space group Fdd2, 66 atoms in the primitive cell, 15.04 Å³ per atom, 4.22 g/cm³", "Neighbours: Sr1 has 9 O at 2.48 to 3.13 Å. Sr2 has 8 O (7 at 2.54 to 2.77 and 1 at 3.18 Å) [1 more O at 3.28 Å]. V has 5 O (2 at 1.63 to 1.64 and 3 at 1.92 to 2.02 Å, the nearest two 109° apart). Se1, Se2 and Se3 have 3 O at 1.67 to 1.83 Å [SeO₃ trigonal pyramid]. O1 has 2 Se at 1.83 Å (124° apart). O2 has 1 Se at 1.73 Å and 1 V at 1.92 Å (Se–O–V 133°). O3 and O8 have 1 Se at 1.73 to 1.74 Å, 1 V at 1.99 to 2.02 Å (Se–O–V 126 to 127°) and 1 Sr at 2.64 to 2.67 Å. O4 has 1 Se at 1.67 Å and 2 Sr at 2.66 and 3.18 Å. O5 and O11 have 1 Se at 1.70 Å and 3 Sr at 2.57 to 2.77 Å. O6 and O10 have 1 V at 1.63 to 1.64 Å and 1 Sr at 2.48 to 2.58 Å. O7 has 1 Se at 1.68 Å and 3 Sr (1 at 2.54, 1 at 2.93 and 1 at 3.13 Å). O9 has 1 Se at 1.67 Å and 2 Sr at 2.54 and 2.58 Å. The shortest Sr–Se distance is 3.43 Å, Sr–V 3.87 Å and Sr–Sr 3.91 Å.", "DFT ends in this structure both from the starting structure and from a learned potential's guess.", "Formation energy: −1.930 eV per atom, from fcc Sr (space group Fm-3m, ferromagnetic in r²SCAN, unlike the real metal; the moments lower it by about 8 meV per atom), bcc V (space group Im-3m), trigonal Se (space group P3_121) and O₂ molecules.", "Magnetism: no moments survive from a start with parallel spins.", "Band gap (r²SCAN): 3.00 eV, direct, at Γ. The conduction bands are as low at the zone-boundary point k = (0.5, 0.5, 0.5), to within 0.01 eV. Here k is in the reciprocal axes of the conventional cell."]}, "run_times": {"this_calculation": ["The learned potential PET-OMat, first guess at the structure, which DFT may not use (66 atoms): 19 s on 4 vCPUs (AMD EPYC).", "VASP, r²SCAN single point, 3 runs (66 atoms): from 23 min (9 k-points, spin-polarised, light settings) to 40 min (32 k-points) on 16 vCPUs, summing to 93 min.", "The learned potential PET-OMat, finite-difference Hessian to precondition DFT's relaxation, 2 runs (66 atoms): 38 to 40 s each on 4 vCPUs (AMD EPYC).", "VASP, r²SCAN relaxation, 2 runs (66 atoms, 9 k-points): 71 min (7 steps) and 1.7 h (8 steps) on 16 vCPUs.", "VASP, r²SCAN single point with band energies (66 atoms, 9 k-points, bands at 68 k-points): 2.8 h on 16 vCPUs (AMD EPYC).", "Together these used 117 vCPU-hours."]}}